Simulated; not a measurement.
{"material": "amorphous SiO₂/largely crystalline HfO₂ with an oxide layer of Na", "family": "dipole layers between amorphous silica and largely crystalline hafnia", "design": {"dopant": "Na", "codopant": null, "share": 50}, "added_cations_1e14_per_cm2": {"Na": 7.26}, "method": "Learned potentials made this structure. NEP89 quenched the two films, and PET-MAD relaxed them, and then, with every mass set to 25 u, melted the middle of the stack at 5000 K, held it at 3200 K for 4.5 ps, cooled it to 1400 K in 9 ps and then to 100 K, and relaxed it. r²SCAN at 500 eV (PAW, Γ point, dipole correction) then relaxed it for up to 12 steps, towards 0.12 eV/Å. Atoms tagged 0 stayed where the potentials put them, and those tagged 2 moved as one body. The undoped stacks' and crystalline oxides' values were calculated beforehand in the DFT code, with the same PAW files. A threshold shift is the vacuum step of a blank, which is the same stack with a layer of HfO₂, less this stack's.", "check_against_measurements": "This method missed its check: for six elements, differences between mean shifts were 0.32 V off, where 0.25 was allowed and predicting no change gives 0.44. That supports a large change's direction, and not its size. The other quantities are unchecked. No measured shift was compared for Na.", "limits": "There is no silicon channel, gate metal or fixed charge, and the layer was put at the interface by hand. The potentials have no explicit long-range electrostatics. PET-MAD's energies favour large dipoles more than r²SCAN's do, so it probably exaggerates differences between layers. The slab's free faces can set its gap. The melt's height is fixed by an assumed volume for each oxide, which the added thickness mostly repeats.", "note": "This is one small glass. Its step scatters from glass to glass by 0.6 to 1.2 V, depending on the layer, so only the mean of many is a prediction. A state's shares are as the DFT code divides it among the atoms, and another division would give other shares.", "zero_of_the_shifts": "The blank only adds HfO₂ to HfO₂, which should shift nothing, yet its vacuum step lies 0.26 ± 0.05 V from that of the stack with no layer, for an unknown cause. So the zero of these shifts is unsure by about that much, and those from the blank were mostly more negative than the measured ones.", "threshold_shift_of_all_cells_V": {"mean": -1.595, "standard_error": 0.097, "cells": 127, "mean_from_the_stack_with_no_layer": -1.33}, "r2SCAN": {"vacuum_step_hafnia_less_silica_eV": -1.564, "slab_gap_eV": 3.382, "highest_filled_state_shares": {"Si": 0.02, "O": 0.93, "Hf": 0.02, "Na": 0.03}, "lowest_empty_state_shares": {"Si": 0.0, "O": 0.44, "Hf": 0.55, "Na": 0.01}, "threshold_shift_V": -0.219, "largest_force_left_eV_per_angstrom": 0.171, "dopants": {"Na": {"effective_coordination_number": 3.52, "oxygen_bond_angstrom": 2.378, "share_of_its_oxygens_on_Si": 0.78, "share_of_its_oxygens_on_Hf": 0.33}}, "Si_O_Si_bridges": 43, "oxygens_on_one_Si": 12, "O_O_bonds": 0}, "structure_from_the_learned_potentials": {"cell_angstrom": [10.5, 10.5, 28.0], "elements": "Si Si Si O O Si O Si O O O O O Si O Si O Si O O O Si O O Si O O O O O Si Si Si O Si Si O Si O O O O Si O Si O O O O O Si Si O O O Si Si O O O Si O O Si O O O O O O O O O O Hf O Hf Hf Hf O O Hf O O O O O O Hf Hf O Hf Hf O O Hf Hf O O Hf Hf Hf O O O Hf O Hf O Hf Hf O O O O O Hf O O Hf O O O O O O O O O O Hf O O O O O Hf O O Hf O O O Hf Na O Na Na Na O Na Na Na O Na O", "tags": "011111111000010101011101111100100011001111100111110000000001000010010111211122221121122112212122121221212111221211121122111121211211222121222221111111111111", "positions_angstrom": [[6.223, 4.49, 6.489], [6.036, 4.532, 9.496], [8.848, 2.136, 10.497], [6.737, 2.272, 14.616], [6.297, 9.384, 17.207], [1.405, 5.875, 10.517], [1.153, 4.871, 9.21], [0.891, 1.399, 14.406], [2.402, 7.23, 10.22], [4.187, 0.811, 5.838], [7.568, 8.087, 5.94], [6.368, 3.982, 8.017], [7.666, 4.291, 5.741], [6.153, 3.86, 15.195], [9.73, 7.758, 7.421], [3.171, 2.796, 15.79], [4.166, 2.169, 8.033], [5.866, 0.98, 14.105], [9.373, 4.705, 7.675], [6.877, 0.317, 10.698], [8.052, 8.043, 14.534], [0.024, 10.472, 12.137], [4.89, 8.663, 6.293], [1.171, 0.801, 12.922], [8.172, 9.601, 14.197], [7.174, 5.622, 9.992], [6.03, 6.598, 17.219], [10.057, 3.594, 16.91], [3.679, 10.112, 8.132], [10.27, 10.38, 7.149], [7.49, 0.204, 9.181], [9.988, 9.17, 8.163], [6.169, 7.696, 6.749], [6.127, 0.39, 8.314], [6.075, 6.924, 9.719], [6.04, 1.801, 11.166], [9.416, 6.224, 5.392], [9.2, 7.764, 5.886], [9.736, 3.431, 10.08], [1.896, 5.006, 11.744], [1.978, 2.594, 14.708], [0.09, 6.94, 10.526], [1.104, 8.229, 10.207], [8.571, 9.499, 8.84], [10.389, 3.931, 8.688], [5.932, 7.702, 11.066], [8.35, 1.582, 9.042], [7.593, 2.528, 11.44], [4.894, 5.733, 9.382], [6.764, 10.188, 13.57], [9.216, 4.729, 6.045], [3.746, 9.859, 6.512], [6.428, 7.874, 8.372], [5.076, 3.48, 5.883], [2.205, 9.547, 5.971], [0.645, 10.102, 5.815], [0.906, 2.618, 6.146], [0.977, 9.071, 8.783], [0.717, 1.18, 5.344], [5.51, 3.332, 10.473], [3.995, 2.358, 6.412], [5.842, 6.102, 6.451], [2.51, 2.918, 6.02], [4.596, 0.791, 8.795], [4.551, 1.07, 10.361], [0.59, 2.769, 7.766], [10.373, 3.712, 5.469], [0.876, 9.316, 11.377], [10.183, 8.895, 5.12], [8.407, 0.1, 15.467], [5.331, 1.517, 12.632], [7.824, 4.124, 15.459], [9.86, 4.876, 21.057], [4.44, 3.179, 14.903], [10.004, 7.776, 18.804], [2.897, 6.491, 17.246], [1.111, 0.741, 21.35], [6.36, 8.649, 22.447], [2.856, 3.402, 22.45], [6.36, 10.123, 21.058], [4.574, 6.418, 19.289], [9.869, 2.669, 18.775], [6.359, 2.15, 20.865], [1.143, 3.704, 18.951], [1.265, 1.128, 19.089], [4.608, 2.106, 22.823], [1.11, 2.111, 22.823], [2.828, 3.981, 16.897], [6.128, 7.887, 18.722], [9.86, 3.404, 22.45], [2.861, 10.126, 21.064], [8.139, 10.266, 17.583], [6.357, 3.401, 22.449], [2.823, 9.391, 17.148], [1.11, 7.359, 22.823], [9.863, 8.654, 22.452], [4.511, 5.275, 17.609], [2.86, 2.153, 20.864], [3.086, 1.58, 16.934], [4.61, 0.739, 21.349], [4.607, 5.987, 21.343], [8.661, 2.369, 15.792], [6.363, 7.399, 20.861], [9.992, 2.214, 14.319], [8.106, 2.106, 22.821], [1.016, 10.383, 17.451], [8.066, 0.898, 19.299], [2.83, 2.627, 18.808], [8.111, 7.356, 22.816], [1.109, 5.992, 21.347], [6.418, 2.618, 18.692], [1.106, 4.553, 22.876], [4.541, 3.755, 19.025], [9.755, 1.192, 17.366], [5.797, 5.222, 14.359], [4.608, 4.547, 22.871], [0.82, 5.236, 17.192], [1.014, 0.2, 15.448], [9.866, 2.155, 20.866], [2.86, 8.651, 22.45], [4.667, 1.148, 18.973], [9.915, 9.119, 17.215], [4.501, 8.987, 18.934], [8.101, 3.602, 18.979], [8.108, 4.548, 22.872], [8.063, 8.51, 18.93], [9.862, 10.126, 21.063], [7.061, 1.548, 17.128], [1.153, 8.97, 19.011], [6.359, 4.873, 21.058], [2.799, 7.806, 18.751], [4.869, 0.378, 15.228], [4.611, 7.354, 22.816], [2.858, 7.403, 20.863], [9.87, 7.405, 20.864], [0.683, 5.862, 15.411], [8.108, 5.988, 21.345], [9.612, 6.248, 17.706], [2.857, 4.875, 21.061], [8.11, 0.737, 21.35], [4.612, 9.796, 22.874], [8.108, 9.798, 22.875], [1.112, 9.801, 22.88], [4.525, 10.445, 17.277], [0.564, 4.428, 13.7], [5.784, 3.825, 16.87], [5.866, 7.571, 15.181], [3.094, 3.435, 9.901], [0.066, 8.007, 15.013], [1.166, 6.416, 19.195], [5.192, 9.597, 11.716], [3.872, 4.693, 13.127], [8.181, 6.173, 16.048], [9.81, 0.985, 11.113], [7.151, 6.362, 12.574], [9.454, 9.787, 13.148]]}, "structure_after_r2SCAN": {"cell_angstrom": [10.5, 10.5, 28.0], "elements": "Si Si Si O O Si O Si O O O O O Si O Si O Si O O O Si O O Si O O O O O Si Si Si O Si Si O Si O O O O Si O Si O O O O O Si Si O O O Si Si O O O Si O O Si O O O O O O O O O O Hf O Hf Hf Hf O O Hf O O O O O O Hf Hf O Hf Hf O O Hf Hf O O Hf Hf Hf O O O Hf O Hf O Hf Hf O O O O O Hf O O Hf O O O O O O O O O O Hf O O O O O Hf O O Hf O O O Hf Na O Na Na Na O Na Na Na O Na O", "tags": "011111111000010101011101111100100011001111100111110000000001000010010111211122221121122112212122121221212111221211121122111121211211222121222221111111111111", "positions_angstrom": [[6.223, 4.49, 6.489], [6.073, 4.554, 9.484], [9.019, 2.087, 10.433], [7.36, 2.751, 14.306], [7.078, 10.181, 17.114], [1.624, 5.918, 10.365], [1.092, 4.977, 9.137], [1.57, 1.899, 14.056], [2.59, 7.264, 9.964], [4.187, 0.811, 5.838], [7.568, 8.087, 5.94], [6.368, 3.982, 8.017], [7.666, 4.291, 5.741], [6.763, 4.384, 14.82], [9.73, 7.758, 7.421], [3.84, 3.322, 15.471], [4.166, 2.169, 8.033], [6.499, 1.385, 13.964], [9.373, 4.705, 7.675], [6.944, 0.317, 10.66], [8.794, 8.619, 14.702], [0.586, 10.731, 11.956], [4.89, 8.663, 6.293], [1.731, 1.266, 12.532], [8.87, 10.11, 14.172], [7.229, 5.653, 9.956], [6.755, 7.319, 16.89], [10.63, 4.387, 16.557], [3.679, 10.112, 8.132], [10.27, 10.38, 7.149], [7.513, 0.213, 9.135], [9.988, 9.17, 8.163], [6.169, 7.696, 6.749], [6.127, 0.39, 8.314], [6.105, 6.944, 9.722], [6.227, 1.826, 11.114], [9.416, 6.224, 5.392], [9.2, 7.764, 5.886], [9.793, 3.46, 10.093], [2.226, 5.051, 11.552], [2.708, 3.064, 14.325], [0.371, 7.048, 10.705], [1.34, 8.297, 10.181], [8.571, 9.499, 8.84], [10.389, 3.931, 8.688], [6.005, 7.732, 11.076], [8.418, 1.568, 9.005], [7.808, 2.441, 11.429], [4.94, 5.754, 9.42], [7.461, 10.62, 13.497], [9.216, 4.729, 6.045], [3.746, 9.859, 6.512], [6.428, 7.874, 8.372], [5.076, 3.48, 5.883], [2.205, 9.547, 5.971], [0.645, 10.102, 5.815], [0.906, 2.618, 6.146], [0.977, 9.071, 8.783], [0.717, 1.18, 5.344], [5.706, 3.317, 10.471], [3.995, 2.358, 6.412], [5.842, 6.102, 6.451], [2.51, 2.918, 6.02], [4.596, 0.791, 8.795], [4.6, 1.076, 10.374], [0.59, 2.769, 7.766], [10.373, 3.712, 5.469], [1.415, 9.496, 11.29], [10.183, 8.895, 5.12], [9.117, 0.777, 15.282], [5.602, 1.627, 12.611], [8.468, 4.718, 14.848], [10.637, 5.681, 20.765], [5.145, 3.631, 14.636], [10.826, 8.484, 18.472], [3.603, 7.098, 16.96], [1.888, 1.546, 21.058], [7.137, 9.454, 22.155], [3.633, 4.208, 22.158], [7.137, 10.928, 20.766], [5.338, 7.119, 18.966], [10.571, 3.424, 18.446], [7.136, 2.956, 20.573], [1.874, 4.431, 18.527], [2.044, 1.862, 18.841], [5.385, 2.911, 22.53], [1.887, 2.916, 22.531], [3.594, 4.572, 16.524], [6.893, 8.586, 18.426], [10.636, 4.21, 22.158], [3.638, 10.931, 20.772], [8.942, 10.987, 17.357], [7.134, 4.206, 22.157], [3.562, 9.989, 16.897], [1.887, 8.164, 22.531], [10.64, 9.459, 22.16], [5.268, 5.967, 17.261], [3.637, 2.958, 20.572], [3.698, 2.166, 16.681], [5.386, 1.544, 21.057], [5.384, 6.792, 21.051], [9.332, 3.022, 15.447], [7.14, 8.204, 20.568], [10.692, 2.746, 14.002], [8.882, 2.911, 22.529], [1.814, 11.118, 17.169], [8.915, 1.702, 19.012], [3.559, 3.35, 18.511], [8.888, 8.161, 22.524], [1.886, 6.797, 21.055], [7.169, 3.393, 18.4], [1.883, 5.358, 22.584], [5.284, 4.489, 18.694], [10.581, 1.956, 17.042], [6.272, 5.754, 14.058], [5.385, 5.352, 22.579], [1.661, 5.867, 16.723], [1.747, 0.746, 15.129], [10.643, 2.96, 20.574], [3.637, 9.456, 22.158], [5.426, 1.909, 18.71], [10.686, 9.917, 17.0], [5.238, 9.668, 18.718], [8.826, 4.43, 18.699], [8.885, 5.354, 22.58], [8.858, 9.091, 18.624], [10.639, 10.931, 20.771], [7.906, 2.335, 16.875], [1.924, 9.699, 18.744], [7.136, 5.678, 20.766], [3.542, 8.478, 18.457], [5.572, 0.871, 15.163], [5.388, 8.159, 22.524], [3.635, 8.208, 20.571], [10.647, 8.21, 20.572], [1.748, 6.25, 14.886], [8.885, 6.793, 21.053], [10.679, 7.195, 17.02], [3.633, 5.68, 20.769], [8.886, 1.542, 21.058], [5.389, 10.601, 22.582], [8.885, 10.603, 22.583], [1.889, 10.606, 22.588], [5.232, 11.081, 17.136], [0.875, 4.905, 13.366], [6.564, 4.513, 16.525], [6.648, 7.998, 14.693], [3.121, 2.926, 11.024], [0.647, 8.351, 14.906], [1.911, 7.138, 18.952], [5.188, 9.657, 11.619], [4.076, 5.552, 13.106], [8.807, 6.574, 16.017], [10.138, 1.006, 10.909], [7.568, 6.224, 12.199], [10.16, 10.155, 13.136]]}, "run_times": ["melt and quench of 2 cells with the learned potential PET-MAD, 64 runs (156 atoms): 2,113 to 5,849 s each on 4 vCPUs (AMD EPYC, Intel Xeon).", "r²SCAN relaxation, 127 runs (156 atoms): 108 to 734 s each on 16 vCPUs (AMD EPYC, Intel Xeon).", "HSE06 single point, 4 runs (156 atoms): 373 to 751 s each on 16 vCPUs (AMD EPYC, Intel Xeon)."]}